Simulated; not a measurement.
{"material": "amorphous SiO₂/largely crystalline HfO₂ with an oxide layer of Al", "family": "dipole layers between amorphous silica and largely crystalline hafnia", "design": {"dopant": "Al", "codopant": null, "share": 50}, "added_cations_1e14_per_cm2": {"Al": 7.26}, "method": "Learned potentials made this structure. NEP89 quenched the two films, and PET-MAD relaxed them, and then, with every mass set to 25 u, melted the middle of the stack at 5000 K, held it at 3200 K for 4.5 ps, cooled it to 1400 K in 9 ps and then to 100 K, and relaxed it. r²SCAN at 500 eV (PAW, Γ point, dipole correction) then relaxed it for up to 12 steps, towards 0.12 eV/Å. Atoms tagged 0 stayed where the potentials put them, and those tagged 2 moved as one body. The undoped stacks' and crystalline oxides' values were calculated beforehand in the DFT code, with the same PAW files. A threshold shift is the vacuum step of a blank, which is the same stack with a layer of HfO₂, less this stack's.", "check_against_measurements": "This method missed its check: for six elements, differences between mean shifts were 0.32 V off, where 0.25 was allowed and predicting no change gives 0.44. That supports a large change's direction, and not its size. The other quantities are unchecked. Measured with Al alone, in other stacks: +40 mV for each 10¹⁴/cm² (Suarez-Segovia et al., IEEE Electron Device Letters), and +0.12 V for 0.56 nm of its oxide (Zheng et al., IEEE Transactions on Electron Devices, 2022).", "limits": "There is no silicon channel, gate metal or fixed charge, and the layer was put at the interface by hand. The potentials have no explicit long-range electrostatics. PET-MAD's energies favour large dipoles more than r²SCAN's do, so it probably exaggerates differences between layers. The slab's free faces can set its gap. The melt's height is fixed by an assumed volume for each oxide, which the added thickness mostly repeats.", "note": "This is one small glass. Its step scatters from glass to glass by 0.6 to 1.2 V, depending on the layer, so only the mean of many is a prediction. A state's shares are as the DFT code divides it among the atoms, and another division would give other shares.", "zero_of_the_shifts": "The blank only adds HfO₂ to HfO₂, which should shift nothing, yet its vacuum step lies 0.26 ± 0.05 V from that of the stack with no layer, for an unknown cause. So the zero of these shifts is unsure by about that much, and those from the blank were mostly more negative than the measured ones.", "threshold_shift_of_all_cells_V": {"mean": 0.183, "standard_error": 0.08, "cells": 128, "mean_from_the_stack_with_no_layer": 0.448}, "r2SCAN": {"vacuum_step_hafnia_less_silica_eV": -1.785, "slab_gap_eV": 4.323, "highest_filled_state_shares": {"O": 0.96, "Si": 0.01, "Hf": 0.02, "Al": 0.01}, "lowest_empty_state_shares": {"O": 0.42, "Si": 0.0, "Hf": 0.58, "Al": 0.0}, "threshold_shift_V": 0.371, "largest_force_left_eV_per_angstrom": 0.061, "dopants": {"Al": {"effective_coordination_number": 4.45, "oxygen_bond_angstrom": 1.81, "share_of_its_oxygens_on_Si": 0.25, "share_of_its_oxygens_on_Hf": 0.84}}, "Si_O_Si_bridges": 43, "oxygens_on_one_Si": 10, "O_O_bonds": 0}, "structure_from_the_learned_potentials": {"cell_angstrom": [10.5, 10.5, 28.0], "elements": "O O O O O Si Si O Si Si Si O Si Si O O O Si O Si Si O O Si Si Si O O O O O Si O O O O O O O O Si O O O Si O O O O O O O O Si O O O Si Si O Si Si Si O Si O Si O O O O O Hf O O O Hf O Hf O O O O O O O Hf O O O Hf Hf O O O O Hf O O O O O O Hf Hf O Hf O Hf O O Hf O O Hf Hf O O Hf O Hf O Hf O Hf O Hf O O Hf O Hf O O Hf O O O O O O O Hf Hf O O Al Al Al O O Al O O O Al O Al O O O Al O Al", "tags": "10101100000011110010110100110001001100111010000101011100101101001011011021122222121211221221222121211111111222211122211221121112221212122121121111111111111111111111", "positions_angstrom": [[10.475, 7.309, 10.649], [6.463, 9.793, 5.014], [0.61, 6.761, 15.71], [7.145, 3.904, 5.395], [6.05, 4.704, 12.079], [9.358, 0.735, 8.791], [5.062, 9.721, 5.852], [4.737, 3.018, 5.938], [2.286, 0.317, 5.932], [1.471, 7.931, 7.201], [6.609, 5.971, 8.287], [3.157, 4.156, 7.668], [2.281, 5.06, 12.837], [0.405, 5.739, 10.679], [1.35, 8.254, 8.778], [5.578, 7.158, 11.698], [5.326, 6.929, 7.913], [5.747, 4.28, 6.13], [3.001, 6.426, 12.318], [3.699, 2.698, 7.128], [0.483, 8.774, 10.052], [5.028, 2.629, 10.928], [3.79, 0.089, 5.296], [4.942, 3.56, 12.25], [8.681, 3.822, 5.963], [6.807, 9.943, 8.281], [9.853, 9.85, 9.494], [3.032, 0.049, 13.719], [4.597, 8.189, 5.742], [6.177, 4.528, 7.681], [0.676, 4.201, 8.307], [3.966, 2.023, 9.862], [8.748, 3.639, 7.583], [8.982, 10.395, 5.075], [3.377, 3.965, 12.325], [6.875, 5.879, 9.849], [1.889, 9.407, 6.643], [8.011, 6.479, 7.566], [9.746, 2.164, 9.496], [7.722, 0.691, 8.768], [2.138, 4.217, 8.95], [4.516, 2.015, 8.347], [5.534, 0.04, 12.217], [9.978, 0.842, 7.291], [9.97, 1.032, 5.675], [5.452, 10.163, 7.391], [8.366, 7.775, 5.252], [2.58, 2.902, 9.838], [2.732, 6.909, 6.948], [1.243, 9.605, 11.178], [0.962, 0.732, 5.068], [4.122, 7.962, 13.92], [3.814, 0.46, 10.242], [4.192, 7.474, 12.398], [9.45, 2.54, 5.316], [2.49, 1.681, 6.805], [9.267, 8.278, 14.521], [7.912, 9.303, 5.593], [0.395, 8.176, 14.938], [6.037, 9.468, 9.734], [9.066, 6.73, 6.307], [6.724, 6.033, 11.444], [4.341, 6.862, 6.603], [4.889, 5.607, 5.698], [4.92, 9.941, 10.86], [9.337, 5.275, 5.625], [9.76, 3.68, 8.879], [3.76, 8.824, 11.523], [0.046, 7.358, 6.637], [1.884, 5.514, 9.898], [9.668, 4.796, 10.091], [7.828, 9.237, 7.227], [9.619, 9.407, 21.446], [1.381, 8.956, 18.717], [4.117, 7.962, 17.229], [0.232, 0.657, 21.167], [6.951, 7.656, 22.537], [5.799, 2.407, 22.976], [4.36, 2.405, 21.457], [2.991, 9.398, 22.919], [5.812, 0.656, 17.883], [0.547, 5.907, 22.982], [6.076, 3.379, 16.66], [5.8, 5.91, 22.976], [3.371, 3.938, 16.693], [7.195, 0.522, 14.433], [6.951, 4.157, 22.542], [2.99, 5.902, 22.93], [0.552, 0.678, 17.822], [0.233, 4.155, 21.17], [9.616, 2.407, 21.449], [2.954, 7.547, 18.851], [2.954, 0.655, 20.971], [5.48, 4.155, 21.16], [2.991, 2.397, 22.935], [1.915, 2.378, 19.06], [9.618, 5.907, 21.445], [8.558, 10.272, 17.067], [0.548, 2.404, 22.986], [9.63, 2.598, 19.276], [2.124, 4.745, 14.401], [6.93, 5.625, 18.55], [1.686, 6.023, 18.424], [2.287, 0.517, 15.551], [10.454, 5.921, 17.397], [8.197, 5.574, 14.814], [5.161, 7.477, 15.502], [5.481, 7.653, 21.151], [4.362, 5.903, 21.456], [2.957, 7.643, 20.971], [8.238, 2.411, 22.914], [7.858, 7.474, 18.742], [5.518, 9.607, 15.822], [4.036, 5.845, 19.34], [1.699, 7.652, 22.556], [1.698, 4.152, 22.562], [8.207, 4.157, 20.957], [6.936, 7.326, 16.72], [7.093, 5.265, 16.333], [8.207, 0.661, 20.957], [6.948, 0.658, 22.54], [9.436, 5.839, 19.325], [2.273, 0.288, 18.984], [8.238, 9.408, 22.907], [2.926, 4.174, 18.72], [8.89, 4.525, 17.116], [7.649, 0.285, 18.846], [2.955, 4.145, 20.978], [0.548, 9.405, 22.983], [4.364, 9.403, 21.448], [4.402, 2.815, 19.177], [1.7, 0.653, 22.558], [3.961, 9.432, 19.345], [0.235, 7.658, 21.162], [8.186, 4.083, 18.953], [5.8, 9.407, 22.97], [8.239, 5.911, 22.909], [3.257, 0.102, 17.278], [8.209, 7.655, 20.954], [9.245, 9.486, 19.347], [9.489, 7.742, 17.545], [5.478, 0.657, 21.155], [7.615, 9.451, 15.436], [5.251, 0.691, 14.088], [7.146, 2.369, 18.975], [6.775, 7.958, 14.244], [5.648, 2.365, 18.054], [8.182, 6.966, 13.807], [1.842, 3.733, 15.762], [5.242, 5.416, 15.344], [6.587, 9.04, 18.783], [2.223, 9.423, 12.571], [0.8, 5.143, 12.155], [5.296, 2.834, 13.69], [0.858, 3.924, 17.26], [4.718, 3.516, 15.486], [1.296, 8.419, 13.65], [10.278, 9.474, 17.738], [0.696, 9.437, 15.976], [8.068, 6.484, 12.156], [1.292, 2.128, 15.397], [4.883, 9.657, 17.67], [4.075, 1.732, 15.45], [0.419, 2.404, 18.139]]}, "structure_after_r2SCAN": {"cell_angstrom": [10.5, 10.5, 28.0], "elements": "O O O O O Si Si O Si Si Si O Si Si O O O Si O Si Si O O Si Si Si O O O O O Si O O O O O O O O Si O O O Si O O O O O O O O Si O O O Si Si O Si Si Si O Si O Si O O O O O Hf O O O Hf O Hf O O O O O O O Hf O O O Hf Hf O O O O Hf O O O O O O Hf Hf O Hf O Hf O O Hf O O Hf Hf O O Hf O Hf O Hf O Hf O Hf O O Hf O Hf O O Hf O O O O O O O Hf Hf O O Al Al Al O O Al O O O Al O Al O O O Al O Al", "tags": "10101100000011110010110100110001001100111010000101011100101101001011011021122222121211221221222121211111111222211122211221121112221212122121121111111111111111111111", "positions_angstrom": [[10.544, 7.349, 10.681], [6.463, 9.793, 5.014], [0.887, 6.804, 15.596], [7.145, 3.904, 5.395], [6.159, 4.763, 12.082], [9.357, 0.748, 8.792], [5.062, 9.721, 5.852], [4.737, 3.018, 5.938], [2.286, 0.317, 5.932], [1.471, 7.931, 7.201], [6.609, 5.971, 8.287], [3.157, 4.156, 7.668], [2.406, 5.085, 12.779], [0.455, 5.769, 10.673], [1.357, 8.26, 8.772], [5.701, 7.218, 11.664], [5.326, 6.929, 7.913], [5.747, 4.28, 6.13], [3.138, 6.431, 12.234], [3.699, 2.698, 7.128], [0.517, 8.811, 10.043], [5.137, 2.688, 10.857], [3.79, 0.089, 5.296], [5.071, 3.595, 12.194], [8.681, 3.822, 5.963], [6.807, 9.943, 8.281], [9.859, 9.866, 9.501], [3.202, 0.09, 13.631], [4.597, 8.189, 5.742], [6.177, 4.528, 7.681], [0.676, 4.201, 8.307], [4.009, 2.063, 9.869], [8.748, 3.639, 7.583], [8.982, 10.395, 5.075], [3.5, 3.973, 12.286], [6.905, 5.861, 9.83], [1.889, 9.407, 6.643], [8.011, 6.479, 7.566], [9.743, 2.178, 9.5], [7.719, 0.698, 8.765], [2.143, 4.223, 8.944], [4.516, 2.015, 8.347], [5.699, 0.025, 12.167], [9.978, 0.842, 7.291], [9.97, 1.032, 5.675], [5.452, 10.163, 7.391], [8.366, 7.775, 5.252], [2.615, 2.93, 9.858], [2.732, 6.909, 6.948], [1.325, 9.68, 11.108], [0.962, 0.732, 5.068], [4.305, 7.939, 13.893], [3.882, 0.509, 10.304], [4.306, 7.493, 12.362], [9.45, 2.54, 5.316], [2.49, 1.681, 6.805], [9.522, 8.325, 14.415], [7.912, 9.303, 5.593], [0.649, 8.209, 14.826], [6.065, 9.44, 9.707], [9.066, 6.73, 6.307], [6.828, 6.077, 11.416], [4.341, 6.862, 6.603], [4.889, 5.607, 5.698], [5.0, 9.958, 10.844], [9.337, 5.275, 5.625], [9.759, 3.694, 8.883], [3.853, 8.846, 11.497], [0.046, 7.358, 6.637], [1.909, 5.546, 9.858], [9.707, 4.823, 10.099], [7.828, 9.237, 7.227], [9.974, 9.415, 21.319], [1.71, 8.957, 18.596], [4.454, 7.959, 17.134], [0.586, 0.666, 21.039], [7.305, 7.665, 22.41], [6.154, 2.415, 22.849], [4.714, 2.413, 21.329], [3.346, 9.407, 22.792], [6.144, 0.656, 17.771], [0.901, 5.916, 22.855], [6.41, 3.362, 16.513], [6.154, 5.919, 22.849], [3.682, 3.958, 16.569], [7.441, 0.573, 14.355], [7.306, 4.166, 22.415], [3.344, 5.91, 22.803], [0.886, 0.679, 17.717], [0.587, 4.164, 21.042], [9.971, 2.416, 21.322], [3.289, 7.549, 18.739], [3.308, 0.664, 20.844], [5.834, 4.163, 21.033], [3.345, 2.406, 22.808], [2.258, 2.38, 18.934], [9.972, 5.916, 21.318], [8.891, 10.294, 16.948], [0.902, 2.413, 22.859], [9.987, 2.619, 19.153], [2.288, 4.799, 14.346], [7.263, 5.616, 18.435], [2.029, 6.043, 18.294], [2.542, 0.534, 15.48], [10.786, 5.947, 17.285], [8.486, 5.62, 14.657], [5.451, 7.476, 15.399], [5.835, 7.662, 21.024], [4.717, 5.912, 21.328], [3.311, 7.651, 20.843], [8.593, 2.419, 22.787], [8.177, 7.471, 18.616], [5.805, 9.607, 15.731], [4.372, 5.849, 19.221], [2.054, 7.661, 22.428], [2.052, 4.16, 22.435], [8.562, 4.165, 20.83], [7.264, 7.322, 16.595], [7.424, 5.27, 16.188], [8.561, 0.67, 20.83], [7.302, 0.666, 22.412], [9.779, 5.851, 19.199], [2.606, 0.286, 18.875], [8.593, 9.416, 22.78], [3.261, 4.182, 18.606], [9.218, 4.565, 16.979], [7.988, 0.296, 18.726], [3.309, 4.153, 20.851], [0.903, 9.413, 22.856], [4.718, 9.412, 21.321], [4.753, 2.835, 19.039], [2.054, 0.661, 22.43], [4.304, 9.442, 19.229], [0.59, 7.666, 21.034], [8.532, 4.09, 18.824], [6.154, 9.415, 22.842], [8.594, 5.919, 22.782], [3.571, 0.078, 17.167], [8.564, 7.663, 20.827], [9.591, 9.513, 19.228], [9.808, 7.766, 17.442], [5.832, 0.665, 21.027], [7.895, 9.494, 15.338], [5.504, 0.701, 14.026], [7.492, 2.378, 18.827], [7.03, 8.016, 14.14], [5.991, 2.365, 17.916], [8.426, 7.029, 13.683], [2.128, 3.75, 15.681], [5.549, 5.42, 15.238], [6.928, 9.049, 18.666], [2.353, 9.518, 12.467], [0.905, 5.173, 12.137], [5.48, 2.846, 13.602], [1.182, 3.958, 17.19], [5.021, 3.522, 15.388], [1.511, 8.425, 13.512], [10.602, 9.484, 17.627], [0.986, 9.458, 15.86], [8.207, 6.534, 12.046], [1.562, 2.149, 15.366], [5.202, 9.665, 17.564], [4.355, 1.727, 15.396], [0.766, 2.408, 18.01]]}, "run_times": ["melt and quench of 2 cells with the learned potential PET-MAD, 64 runs (164 atoms): 2,243 to 5,578 s each on 4 vCPUs (AMD EPYC, Intel Xeon).", "r²SCAN relaxation, 128 runs (164 atoms): 92 to 671 s each on 16 vCPUs (AMD EPYC, Intel Xeon).", "HSE06 single point, 4 runs (164 atoms): 344 to 856 s each on 16 vCPUs (AMD EPYC, Intel Xeon)."]}